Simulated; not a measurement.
{"series": "Core levels of compounds of Y, as free molecules", "what_changes": "the ligands", "about": "These values are gathered from the members' own records, and the series may have further members that aren't given here. A pair of members is compared in the methods that have both. The methods disagree on it if two put it in opposite orders, each by more than any stated margin, and it's otherwise too close to tell if one is within that margin. Signs are counted likewise. A percentage is null where the mean size is within the margin. Agreement between methods doesn't show that they're right.", "quantities": [{"quantity": "Y 3d5/2 binding energy from the vacuum level, in eV", "methods_and_checks": ["Plane-wave PAW DFT in VASP 6.6.1, as the difference of total energies with and without a core hole, corrected on a surface for the hole's periodic images. Each functional takes the same structure, which r²SCAN+rVV10 in our DFT code relaxed, mostly from a learned potential's proposal. Each element's binding energies are tied to one measured line, so the functionals' agreement on their size shows little, and it's their changes between members that test them. The runs have a frozen core, and on our test molecules r²SCAN's 2p shifts of Al, Si, P and S were on average 6 to 7% larger than all-electron PySCF's, by up to 0.6 eV, and some metals' were off by as large a share or more. A small shift whose initial- and final-state parts nearly cancel can be off by a larger one. A member with unlike atoms of an element gives the sort that its note names. Unless the quantity names an element, that atom can be of another element from one member to the next, as the one that binds comes first. Outside metals each face has its own zero, its vacuum level, so a change of binding energy between faces includes that of their potentials, and spectra wouldn't show it as it stands. Members can differ in their site and coverage, and their own records have the known errors."], "members": [{"member": "YCp3", "note": "3d5/2 of Y bonded to 15 C; its sort is unchecked against measurements", "r²SCAN": 162.67, "HSE06": 162.67, "RPBE": 162.52, "PBEsol": 162.54}, {"member": "Y(MeCp)3", "note": "3d5/2 of Y bonded to 15 C; its sort is unchecked against measurements", "r²SCAN": 162.35, "HSE06": 162.37, "RPBE": 162.21, "PBEsol": 162.23}, {"member": "Y(EtCp)3", "note": "3d5/2 of Y bonded to 15 C; its sort is unchecked against measurements", "r²SCAN": 162.31, "HSE06": 162.32, "RPBE": 162.16, "PBEsol": 162.18}, {"member": "Y(iPr-fmd)3", "note": "3d5/2 of Y bonded to 6 N and 3 C; its sort is unchecked against measurements", "r²SCAN": 162.21, "HSE06": 162.32, "RPBE": 162.09, "PBEsol": 162.02}], "agreement": {"margin": 0.1, "all methods": {"on_each_member's_sign": {"agree": 4, "disagree": 0}, "on_each_pair's_order": {"agree": 3, "disagree": 0, "too_close_to_tell": 3}}, "HSE06 against r²SCAN": {"on_each_member's_sign": {"agree": 4, "disagree": 0}, "on_each_pair's_order": {"agree": 3, "disagree": 0, "too_close_to_tell": 3}, "mean_difference": 0.035, "mean_absolute_difference_as_percent_of_the_mean_size": 0.0, "mean_absolute_difference_in_changes_between_members_as_percent_of_their_mean_size": 23.9}, "RPBE against r²SCAN": {"on_each_member's_sign": {"agree": 4, "disagree": 0}, "on_each_pair's_order": {"agree": 4, "disagree": 0, "too_close_to_tell": 2}, "mean_difference": -0.14, "mean_absolute_difference_as_percent_of_the_mean_size": 0.1, "mean_absolute_difference_in_changes_between_members_as_percent_of_their_mean_size": 7.0}, "PBEsol against r²SCAN": {"on_each_member's_sign": {"agree": 4, "disagree": 0}, "on_each_pair's_order": {"agree": 4, "disagree": 0, "too_close_to_tell": 2}, "mean_difference": -0.142, "mean_absolute_difference_as_percent_of_the_mean_size": 0.1, "mean_absolute_difference_in_changes_between_members_as_percent_of_their_mean_size": 14.8}}}, {"quantity": "C 1s binding energy from the vacuum level, in eV", "methods_and_checks": ["Plane-wave PAW DFT in VASP 6.6.1, as the difference of total energies with and without a core hole, corrected on a surface for the hole's periodic images. Each functional takes the same structure, which r²SCAN+rVV10 in our DFT code relaxed, mostly from a learned potential's proposal. Each element's binding energies are tied to one measured line, so the functionals' agreement on their size shows little, and it's their changes between members that test them. The runs have a frozen core, and on our test molecules r²SCAN's 2p shifts of Al, Si, P and S were on average 6 to 7% larger than all-electron PySCF's, by up to 0.6 eV, and some metals' were off by as large a share or more. A small shift whose initial- and final-state parts nearly cancel can be off by a larger one. A member with unlike atoms of an element gives the sort that its note names. Unless the quantity names an element, that atom can be of another element from one member to the next, as the one that binds comes first. Outside metals each face has its own zero, its vacuum level, so a change of binding energy between faces includes that of their potentials, and spectra wouldn't show it as it stands. Members can differ in their site and coverage, and their own records have the known errors."], "members": [{"member": "YCp3", "note": "1s of C bonded to H, 2 C and Y; its sort is unchecked against measurements", "r²SCAN": 289.63, "HSE06": 289.69, "RPBE": 289.54, "PBEsol": 289.74}, {"member": "Y(MeCp)3", "note": "1s of C bonded to H, 2 C and Y; only 6 of the 12 such atoms; its sort is unchecked against measurements", "r²SCAN": 289.3, "HSE06": 289.36, "RPBE": 289.22, "PBEsol": 289.41}, {"member": "Y(EtCp)3", "note": "1s of C bonded to H, 2 C and Y; only 6 of the 12 such atoms; its sort is unchecked against measurements", "r²SCAN": 289.24, "HSE06": 289.3, "RPBE": 289.15, "PBEsol": 289.35}, {"member": "Y(iPr-fmd)3", "note": "1s of C bonded to 3 H and C; its sort is unchecked against measurements", "r²SCAN": 289.88, "HSE06": 289.88, "RPBE": 289.83, "PBEsol": 289.9}], "agreement": {"margin": 0.1, "all methods": {"on_each_member's_sign": {"agree": 4, "disagree": 0}, "on_each_pair's_order": {"agree": 5, "disagree": 0, "too_close_to_tell": 1}}, "HSE06 against r²SCAN": {"on_each_member's_sign": {"agree": 4, "disagree": 0}, "on_each_pair's_order": {"agree": 5, "disagree": 0, "too_close_to_tell": 1}, "mean_difference": 0.045, "mean_absolute_difference_as_percent_of_the_mean_size": 0.0, "mean_absolute_difference_in_changes_between_members_as_percent_of_their_mean_size": 8.0}, "RPBE against r²SCAN": {"on_each_member's_sign": {"agree": 4, "disagree": 0}, "on_each_pair's_order": {"agree": 5, "disagree": 0, "too_close_to_tell": 1}, "mean_difference": -0.0775, "mean_absolute_difference_as_percent_of_the_mean_size": 0.0, "mean_absolute_difference_in_changes_between_members_as_percent_of_their_mean_size": 5.8}, "PBEsol against r²SCAN": {"on_each_member's_sign": {"agree": 4, "disagree": 0}, "on_each_pair's_order": {"agree": 5, "disagree": 0, "too_close_to_tell": 1}, "mean_difference": 0.0875, "mean_absolute_difference_as_percent_of_the_mean_size": 0.0, "mean_absolute_difference_in_changes_between_members_as_percent_of_their_mean_size": 12.0}}}]}